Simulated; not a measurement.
{"formula": "TiV2Pd", "space_group": "Ama2", "property": "magnetic ground state among collinear orders", "method": {"name": "r²SCAN", "program": "dft", "known_error": "On metals of V to Ni other than oxides and halides in our tests, it told rightly whether a magnet has a net moment or is an antiferromagnet in 82 of 96, made strong magnets' net moments 14% too large on average, and gave moments to 13 of 22 that have no magnetic order. Its competing phases and elements may have used any of our builds. Put on one zero, their energies agreed within 0.13 meV per atom in nine of ten, but about one magnetic run in fifty ended in another state."}, "notes": ["The moments are spins alone, and a site's is that within a sphere whose radius is about 0.4 of its atom's shortest bond.", "A label such as V1 counts that element's sites, in the structure's order.", "The polarisation is averaged over about 0.1 eV.", "Moments that are too large can reverse the polarisation's sign, as they do in iron.", "In our tests r²SCAN made most magnetic metals' net moments too large, a few by over half. A weak moment can be several times too large, and even a large one may not be real."], "caution": "Some of these results are doubtful; see the notes after them.", "values": {"magnetic_order": "ferrimagnetic", "kind_of_order_is_decided_in_this_method": true, "net_moment_μB_per_formula_unit": 0.02, "magnetisation_T": 0.004, "site_moments_μB": {"Ti": [0.05, -0.05], "V1": [1.11, -1.11], "V2": [1.16, -1.13]}, "spin_polarisation_at_fermi_level_percent": 9, "list_of_orders": [{"order": "the ground state's order (spins opposed in all of the V1–V1 pairs at 2.43 Å, half of the V1–V2 pairs at 2.91 Å, half of the V2–V2 pairs at 2.96 Å and half at 4.56 Å)", "energy_meV_per_magnetic_atom": -23}, {"order": "spins opposed in all of the V2–V2 pairs at 2.96 Å and none at 4.56 Å (1.2 μB on only half of the V)", "energy_meV_per_magnetic_atom": -16.7}, {"order": "spins opposed in none of the V1–V2 pairs at 2.91 Å, half of the V2–V2 pairs at 2.96 Å and half at 4.56 Å (0.2 to 1.1 μB on only 3/4 of the V)", "energy_meV_per_magnetic_atom": -14.7}, {"order": "parallel spins (0.5 μB on only half of the V)", "energy_meV_per_magnetic_atom": 0}]}, "structure": {"cell": {"a": 4.849, "b": 6.965, "c": 6.936}, "sites": [["Ti", "4b", 0.25, 0.1292, 0], ["V", "4a", 0, 0, 0.382], ["V", "4b", 0.25, 0.3802, 0.2486], ["Pd", "4b", 0.25, 0.2541, 0.6262]], "relaxed_in": "r²SCAN", "starting_structure": "a calculated one from the Open Quantum Materials Database"}, "ground_state": {"method": "r²SCAN", "program": "dft", "energy_above_hull_meV_per_atom": 53}, "notes_on_the_results": {"notes": ["By their coarse meshes of k-points, the list's energies can be several meV off.", "Spins are opposed in all of the V1–V1 pairs at 2.42 Å and in half of the V1–V2 pairs at 2.94 Å.", "This is the lowest state found from 13 collinear starts. The list's distances and energies, per V, are from rougher runs with fewer k-points, on the structure relaxed from parallel spins. With the two compared states relaxed and with the full k-points, this state lies 29 meV per V below parallel spins. The list leaves out further states, from −9.7 up.", "In its magnetic order, a distortion shifts atoms by up to 0.02 Å, which is averaged out in the structure that is given."]}}